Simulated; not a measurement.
{"formula": "SbH3C2O4F6", "space_group": "Cc", "property": "relaxed structure and formation energy", "method": {"name": "r²SCAN+rVV10", "program": "dft", "known_error": "On molecular and organic crystals with hydrogen in our tests, none with a Hubbard U, it put 14 formation energies 0.1 eV per atom below their measured enthalpies, and made volumes 5% too small, on average. Its competing phases and elements may have used any of our builds. Put on one zero, their energies agreed within 0.13 meV per atom in nine of ten, but about one magnetic run in fifty ended in another state."}, "notes": ["A learned potential took the relaxation's first steps, and DFT finished it. No distortion of lower symmetry was looked for, except any that an order of spins or orbitals brings, so the crystal may be unstable against one.", "The values with spin–orbit coupling rest on a further run, with no atom moved. All the others leave it out.", "The hull is built from a list of measured and predicted phases of these elements, in the same method. Most of those were relaxed by a learned potential and then loosely by DFT, which in a few left the potential's cell as it was.", "The cohesive energy is relative to free atoms, and not to free molecules.", "A label such as H1 counts that element's sites, in the structure's order.", "Our list of phases has no other structure of this formula, so none was compared.", "In a crystal of molecules, the gap in r²SCAN+rVV10 was typically 35 to 45% narrower than by G₀W₀ in our tests."], "values": {"formation_energy_eV_per_atom": -1.712, "energy_above_hull_meV_per_atom": 72, "cohesive_energy_eV_per_atom": 4.33, "band_gap_eV": 3.83, "gap_is_direct": false, "least_direct_gap_eV": 3.89, "density_g_per_cm3": 3.13, "volume_Å3_per_atom": 10.83, "magnetic_order": "none", "formation_energy_with_spin_orbit_eV_per_atom": -1.709, "band_gap_with_spin_orbit_eV": 3.83, "least_direct_gap_with_spin_orbit_eV": 3.89, "dimensions_of_bonding": 0, "is_polar": true, "nearest_neighbours_Å": {"H–O": 0.99, "C–O": 1.2, "H–F": 1.61, "Sb–F": 1.87}, "neighbours": {"Sb": "6 F at 1.87 to 1.91 Å [SbF₆ octahedron]", "H1, H2 and H3": "1 O at 0.99 to 1.00 Å, facing 1 F at 1.61 to 1.67 Å (O–H···F 159 to 164°)", "C1 and C2": "2 O at 1.20 to 1.31 Å (118 to 130° apart) and 1 C at 1.53 Å", "O1": "1 C at 1.20 Å", "O2, O3 and O4": "1 H at 0.99 to 1.00 Å and 1 C at 1.26 to 1.31 Å", "F1, F3 and F4": "1 H at 1.61 to 1.67 Å (bonded to another atom) and 1 Sb at 1.90 to 1.91 Å", "F2, F5 and F6": "1 Sb at 1.87 to 1.89 Å"}, "lowest_mixture_of_other_formulas": [{"formula": "(H3O)SbF6", "space_group": "I2_13", "share_of_atoms": 0.688, "formation_energy_eV_per_atom": -2.029, "structure_is_from": "the Materials Project"}, {"formula": "CO2", "space_group": "Pa-3", "share_of_atoms": 0.281, "formation_energy_eV_per_atom": -1.384, "structure_is_from": "the Materials Project"}, {"formula": "C", "share_of_atoms": 0.031}], "energy_above_that_mixture_meV_per_atom": 72}, "structure": {"cell": {"a": 12.67, "b": 8.853, "c": 8.353, "beta": 132.27}, "sites": [["Sb", "4a", 0, 0.1426, 0], ["H", "4a", 0.1135, 0.4903, 0.0284], ["H", "4a", 0.2402, 0.1383, 0.9564], ["H", "4a", 0.3218, 0.2502, 0.6117], ["C", "4a", 0.1776, 0.3362, 0.7052], ["C", "4a", 0.2773, 0.2009, 0.7823], ["O", "4a", 0.1162, 0.3504, 0.7677], ["O", "4a", 0.1749, 0.4204, 0.574], ["O", "4a", 0.295, 0.1093, 0.9142], ["O", "4a", 0.3431, 0.1754, 0.7198], ["F", "4a", 0.0097, 0.3568, 0.0025], ["F", "4a", 0.0987, 0.1425, 0.2969], ["F", "4a", 0.1785, 0.1268, 0.0733], ["F", "4a", 0.3271, 0.3416, 0.4442], ["F", "4a", 0.3967, 0.357, 0.2028], ["F", "4a", 0.49, 0.4294, 0.9955]], "relaxed_in": "r²SCAN+rVV10", "before_relaxation": {"source": "a calculated one from the Materials Project", "space_group": "Cc", "cell": {"a": 12.995, "b": 9.146, "c": 8.602, "beta": 131.11}, "sites": [["Sb", "4a", 0, 0.1444, 0], ["H", "4a", 0.1111, 0.4956, 0.0317], ["H", "4a", 0.2378, 0.1383, 0.9553], ["H", "4a", 0.3193, 0.2472, 0.6126], ["C", "4a", 0.1754, 0.3356, 0.7055], ["C", "4a", 0.2724, 0.2035, 0.7806], ["O", "4a", 0.1167, 0.3527, 0.7708], ["O", "4a", 0.1701, 0.4164, 0.5732], ["O", "4a", 0.2922, 0.1146, 0.9122], ["O", "4a", 0.3368, 0.1767, 0.7182], ["F", "4a", 0.014, 0.3539, 0.0061], ["F", "4a", 0.0999, 0.1431, 0.2892], ["F", "4a", 0.1717, 0.1254, 0.0585], ["F", "4a", 0.3338, 0.3364, 0.4569], ["F", "4a", 0.3957, 0.3545, 0.2104], ["F", "4a", 0.4892, 0.4359, 0.9954]]}}, "notes_on_the_results": {"notes": ["The strongest bonds, judged by their lengths, form separate C₂H₃O₄ and SbF₆ groups, and the shortest contact between those is H–F at 1.61 Å. Between atoms other than H it is O–F at 2.57 Å.", "The formation energy is relative to rhombohedral Sb, H₂ molecules, graphite, O₂ molecules and F₂ molecules.", "The relaxed crystal is itself among the listed phases, one from the Materials Project, and the Materials Project or the COD lists a sample in its space group.", "No moments survive from a start with parallel spins.", "The band gap is indirect, from Γ to the zone-boundary point k = (1, 0, 0). The least direct gap lies at Γ. Here k is in the reciprocal axes of the conventional cell."]}, "run_times": {"relaxation_and_ground_state": ["The learned potential PET-MAD, first guess at the structure, which DFT may not use (32 atoms): 17 s on 4 vCPUs (AMD EPYC).", "r²SCAN+rVV10 single point (32 atoms, 3×3×3 k-mesh, spin-polarised): 9 s on 16 vCPUs (AMD EPYC).", "r²SCAN+rVV10 single point (32 atoms, 24 k-points): 11 s on 4 vCPUs (AMD EPYC).", "r²SCAN+rVV10 relaxation, 2 runs (32 atoms): 16 s (108 k-points, 2 steps) and 47 s (3×3×3 k-mesh, 11 steps) on 16 vCPUs.", "r²SCAN+rVV10 single point with band energies, 2 runs (32 atoms, 3×3×3 k-mesh): 10 s (bands at 28 k-points) and 17 s (bands at 75 k-points) on 16 vCPUs (AMD EPYC).", "r²SCAN+rVV10+SOC single point with band energies (32 atoms, 24 k-points, bands at 11 k-points): 38 s on 16 vCPUs (Intel Xeon).", "Together these used 38 vCPU-minutes."]}}